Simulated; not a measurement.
{"formula": "VPd7", "space_group": "I4/mmm", "property": "altermagnetism and spin splitting", "method": {"name": "r²SCAN", "program": "dft", "known_error": "Its classing of a given order agreed with a second analysis for all 137 antiferromagnets in our tests, so it is as sure as the calculated order and structure."}, "notes": ["In the calculated order, spins are opposed in all of the V–V pairs at 3.88 Å and in none at 5.49 Å. The real crystal's pattern can be another.", "The remaining notes are on the crystal's structure and ground state.", "r²SCAN can give a metal moments that are too large, or that the real one lacks, and can choose the wrong order."], "structure": {"cell": {"a": 3.883, "c": 15.594}, "sites": [["V", "2a", 0, 0, 0], ["Pd", "2b", 0, 0, 0.5], ["Pd", "4e", 0, 0, 0.2508], ["Pd", "8g", 0, 0.5, 0.1204]], "relaxed_in": "r²SCAN", "starting_structure": "a calculated one from the Alexandria database"}, "values": {"is_altermagnet": false, "largest_spin_moment_within_a_sphere_μB": 1.44}, "ground_state": {"method": "r²SCAN", "program": "dft", "energy_above_hull_meV_per_atom": 10, "magnetic_order": "antiferromagnetic"}, "notes_on_the_results": {"notes": ["It isn't an altermagnet, since a translation takes one spin's atoms to the other's, which makes the two spins' bands the same at every k-point. None of the orders that were searched is one."]}}